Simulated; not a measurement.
{"formula": "Cr3Rh4Si", "space_group": "I4/mmm", "property": "magnetic ground state among collinear orders", "method": {"name": "r²SCAN", "program": "dft", "known_error": "On metals of V to Ni other than oxides and halides in our tests, it told rightly whether a magnet has a net moment or is an antiferromagnet in 82 of 96, made strong magnets' net moments 14% too large on average, and gave moments to 13 of 22 that have no magnetic order. Its competing phases and elements may have used any of our builds. Put on one zero, their energies agreed within 0.13 meV per atom in nine of ten, but about one magnetic run in fifty ended in another state."}, "notes": ["The moments are spins alone, and a site's is that within a sphere whose radius is about 0.4 of its atom's shortest bond.", "A label such as Cr1 counts that element's sites, in the structure's order.", "Plain r²SCAN's moments in the antiferromagnetic metals that we tested were about right where the measured ones are large, but 1 to 2 μB too high where those are about 2 μB or less. Plain r²SCAN also gives moments, small or large, to many metals that have no magnetic order.", "r²SCAN's large moments on Cr made several metals' volumes over 5% too large in our tests."], "caution": "Some of these results are doubtful; see the notes after them.", "structure": {"cell": {"a": 3.921, "c": 13.932}, "sites": [["Cr", "2a", 0, 0, 0], ["Cr", "4e", 0, 0, 0.2511], ["Rh", "8g", 0, 0.5, 0.1164], ["Si", "2b", 0, 0, 0.5]], "relaxed_in": "r²SCAN", "starting_structure": "a calculated one from the Alexandria database"}, "values": {"magnetic_order": "antiferromagnetic", "kind_of_order_is_decided_in_this_method": true, "net_moment_μB_per_formula_unit": 0.0, "site_moments_μB": {"Cr1": [2.69, -2.69], "Cr2": [2.93, -2.93], "Rh": [0.04, -0.04], "Si": [0.05, -0.05]}, "list_of_orders": [{"order": "the ground state's order (spins opposed in all of the Cr2–Cr2 pairs at 2.77 Å and none of the Cr1–Cr2 pairs at 3.50 Å)", "energy_meV_per_magnetic_atom": -278}, {"order": "spins opposed in all of the Cr2–Cr2 pairs at 2.77 Å and half of the Cr1–Cr2 pairs at 3.50 Å", "energy_meV_per_magnetic_atom": -219}, {"order": "spins opposed in all of the Cr2–Cr2 pairs at 2.77 Å and all of the Cr1–Cr2 pairs at 3.50 Å", "energy_meV_per_magnetic_atom": -160}, {"order": "parallel spins", "energy_meV_per_magnetic_atom": 0}]}, "ground_state": {"method": "r²SCAN", "program": "dft", "energy_above_hull_meV_per_atom": 0}, "notes_on_the_results": {"notes": ["By their coarse meshes of k-points, the list's energies can be several meV off.", "Spins are opposed in all of the Cr2–Cr2 pairs at 2.77 Å and in none of the Cr1–Cr2 pairs at 3.50 Å. The spins form alternating (100) layers, 2.0 Å apart.", "This is the lowest state found from 17 collinear starts. The list's distances and energies, per Cr, are from rougher runs with fewer k-points, on one structure close to the final one. With the two compared states relaxed and with the full k-points, this state lies 214 meV per Cr below parallel spins. The list leaves out further states, from −83 up."]}}